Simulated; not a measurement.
{"formula": "C16H36Cu2F12N6O4P2", "space_group": "P-1", "property": "orbital make-up of the electronic states", "method": {"name": "r²SCAN+rVV10, with Löwdin's projections of the states", "program": "our DFT code", "known_error": "In our tests on 61 crystals, our DFT code and VASP agreed within 0.05 eV on a centre and 1 point on a share nine times in ten, but another choice of orbitals often changes a share by 10 to 60% of itself, and typically moves a centre by 0.1 eV, or by 0.3 for an early metal's d and 0.7 for a metal's p."}, "notes": ["Our DFT code projects the states on free atoms' orbitals, made orthogonal by Löwdin's method, and our own script averages over energy, so counts and shares are approximate.", "A shell's centre is the mean energy of the middle 80% of its filled states, over all its element's atoms, and its marks are the means around their 10% and 90% points. Its count includes its share of the bonds, so a formally empty shell has one too.", "Energies are from the valence-band top, and states are counted down to −12 eV. A shell may have gaps between its marks, so its centre is a mean and needn't be a level. Weight in a distant band can pull a mark far out, and the centre too.", "The shares of the highest filled and the lowest empty state are means over any states that are degenerate with them. Those within 0.3 eV can differ, since a flatter band nearby can outweigh that state.", "The rest of the states lies in shells that aren't named, such as most elements' outer s, or in no orbital, as between the atoms. Most metals' empty p shells aren't projected on, so their neighbours' counts and shares take in part of that weight.", "The remaining notes are on the crystal's structure and ground state.", "r²SCAN binds monovalent Cu in oxides too weakly against divalent Cu and the metal, by about 0.1 eV for each Cu atom in our test against measurement. So it makes Cu₂O unstable against CuO and Cu, though the real one is stable.", "Without a U, the gap in r²SCAN+rVV10 of a compound with moments on an open d shell can be several times too narrow.", "r²SCAN+rVV10 can choose the wrong magnetic order, or give one to a crystal that really has none."], "caution": "Some of these results are doubtful; see the notes after them.", "values": {"filled_shells": {"N 2p": {"electrons_per_atom": 3.8, "centre_eV": -6.06, "lower_mark_eV": -10.3, "upper_mark_eV": -2.0}, "H 1s": {"electrons_per_atom": 0.6, "centre_eV": -6.05, "lower_mark_eV": -10.7, "upper_mark_eV": -3.4}, "Cu 3d": {"electrons_per_atom": 9.3, "centre_eV": -2.24, "lower_mark_eV": -4.4, "upper_mark_eV": -0.9}, "C 2p": {"electrons_per_atom": 2.8, "centre_eV": -5.9, "lower_mark_eV": -9.0, "upper_mark_eV": -3.6}, "P 3p": {"electrons_per_atom": 0.8, "centre_eV": -9.08, "lower_mark_eV": -9.2, "upper_mark_eV": -8.7}, "O 2p": {"electrons_per_atom": 4.8, "centre_eV": -3.91, "lower_mark_eV": -7.8, "upper_mark_eV": -1.1}, "F 2p": {"electrons_per_atom": 5.4, "centre_eV": -5.83, "lower_mark_eV": -8.8, "upper_mark_eV": -3.9}}, "shares_within_0.3_eV_of_the_valence_band_top_percent": {"N 2p": 40, "Cu 3d": 31, "O 2p": 11, "H 1s": 6, "C 2p": 4, "the rest": 7}, "shares_within_0.3_eV_of_the_conduction_band_bottom_percent": {"Cu 3d": 55, "N 2p": 26, "O 2p": 6, "H 1s": 4, "C 2p": 2, "the rest": 7}, "shares_of_the_highest_filled_state_percent": {"N 2p": 41, "Cu 3d": 30, "O 2p": 12, "H 1s": 7, "C 2p": 4, "the rest": 7}, "shares_of_the_lowest_empty_state_percent": {"Cu 3d": 56, "N 2p": 26, "O 2p": 6, "H 1s": 4, "C 2p": 2, "the rest": 7}}, "structure": {"cell": {"a": 8.963, "b": 9.118, "c": 9.236, "alpha": 85.76, "beta": 63.74, "gamma": 86.43}, "sites": [["N", "2i", 0.1169, 0.1748, 0.1451], ["N", "2i", 0.1772, 0.6668, 0.7366], ["N", "2i", 0.23, 0.2998, 0.8372], ["H", "2i", 0.0092, 0.0238, 0.3498], ["H", "2i", 0.0804, 0.7189, 0.5692], ["H", "2i", 0.0884, 0.9587, 0.7798], ["H", "2i", 0.1423, 0.4716, 0.6499], ["H", "2i", 0.1578, 0.0215, 0.9731], ["H", "2i", 0.1797, 0.5072, 0.3165], ["H", "2i", 0.1837, 0.2194, 0.195], ["H", "2i", 0.1844, 0.2485, 0.7712], ["H", "2i", 0.2579, 0.8197, 0.5322], ["H", "2i", 0.2682, 0.7088, 0.7575], ["H", "2i", 0.2903, 0.6734, 0.2665], ["H", "2i", 0.307, 0.0073, 0.0492], ["H", "2i", 0.3341, 0.5522, 0.5329], ["H", "2i", 0.3569, 0.5257, 0.132], ["H", "2i", 0.363, 0.486, 0.8156], ["H", "2i", 0.4105, 0.2544, 0.9207], ["H", "2i", 0.4253, 0.1358, 0.771], ["H", "2i", 0.4435, 0.3796, 0.644], ["Cu", "2i", 0.0248, 0.3355, 0.0461], ["C", "2i", 0.0276, 0.8976, 0.7247], ["C", "2i", 0.1423, 0.6513, 0.1406], ["C", "2i", 0.1422, 0.7759, 0.6266], ["C", "2i", 0.2319, 0.0853, 0.0113], ["C", "2i", 0.2435, 0.5266, 0.6572], ["C", "2i", 0.2497, 0.5867, 0.2185], ["C", "2i", 0.3287, 0.4247, 0.7384], ["C", "2i", 0.3388, 0.1923, 0.8778], ["P", "2i", 0.3869, 0.1806, 0.3557], ["O", "2i", 0.093, 0.7811, 0.1536], ["O", "2i", 0.1048, 0.5605, 0.0602], ["F", "2i", 0.1977, 0.2486, 0.4217], ["F", "2i", 0.3273, 0.0288, 0.3228], ["F", "2i", 0.3503, 0.121, 0.5359], ["F", "2i", 0.4234, 0.8835, 0.713], ["F", "2i", 0.4236, 0.2436, 0.1739], ["F", "2i", 0.4468, 0.3348, 0.3862]], "relaxed_in": "r²SCAN+rVV10", "starting_structure": "a measured one from the Crystallography Open Database"}, "ground_state": {"method": "r²SCAN+rVV10", "program": "our DFT code", "energy_above_hull_meV_per_atom": 154, "magnetic_order": "antiferromagnetic", "kind_of_order_is_decided_in_this_method": false}, "notes_on_the_results": {"notes": ["What a shell has below the lowest energy that is counted, as in the 2s bands of N, O and F, is left out, so its count can be short. That limit may run through a band here, so the marks and centres of N 2p and H 1s may depend on it.", "The remaining notes are on the crystal's structure and ground state.", "Its volume ends 9% smaller than in the measured structure from which it began. The calculation leaves out thermal and zero-point expansion.", "The crystal's relaxation began in space group C2 with 78 atoms in the primitive cell, and didn't keep that symmetry.", "The magnetic order is undecided, since the lowest states are too close to rank with confidence.", "The gap depends on the order: in r²SCAN+rVV10 and on the same k-points, another state, with a net moment of 1.0 μB per formula unit, has a gap that is 0.08 eV narrower."]}, "run_times": {"this_property": ["Our DFT code, r²SCAN+rVV10 single point with density of states (156 atoms, 3×3×3 k-mesh, 168-point k-mesh for the density of states, spin-polarised): 37 min on 16 vCPUs (AMD EPYC)."]}}